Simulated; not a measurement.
{"formula": "AgInS2", "space_group": "I-42d", "property": "phonon-limited carrier mobility", "of": {"carriers": "holes"}, "method": {"name": "An attempt at the iterated Boltzmann equation with all phonons and electron–phonon matrix elements in PBEsol at the structure given, dipoles and quadrupoles included, on bands that our own script fitted to HSE06's, with spin–orbit coupling in the bands but not in the permittivities", "program": "ABINIT 10.8.3, and our DFT code for HSE06's bands"}, "notes": ["The remaining notes are on the crystal's structure and ground state.", "r²SCAN puts Cu's and Ag's filled d levels too high, so such a compound's gap is typically 0.6 to 1.1 eV too narrow, and can close."], "caution": "Some of these results are doubtful; see the notes after them.", "values": {"drift_mobility_300K_cm2_per_V_s": null}, "structure": {"cell": {"a": 5.898, "c": 11.327}, "sites": [["Ag", "4a", 0, 0, 0], ["In", "4b", 0, 0, 0.5], ["S", "8d", 0.2619, 0.25, 0.125]], "relaxed_in": "r²SCAN", "starting_structure": "a measured one from the Crystallography Open Database"}, "ground_state": {"method": "r²SCAN", "program": "our DFT code", "energy_above_hull_meV_per_atom": 0, "magnetic_order": "none"}, "notes_on_the_results": {"notes": ["No value is given, since our fit of PBEsol's bands to HSE06's misses some of HSE06's levels near the edge by too much. The valleys that are named are PBEsol's, so their places and number may be wrong, above all if it inverts the bands.", "The run's numbers follow all the same, and may be far off. Its mobility at 300 K came out at 47 cm²/(V s) as a mean over directions, with 36 in the basal plane and 68 along c.", "The holes lie in one valley at Γ.", "Averaged over the holes at 300 K, their conductivity mass is 0.90 mₑ as a mean over directions and their density-of-states mass 0.91 mₑ. The mobility and that conductivity mass imply that they lose their momentum every 24 fs.", "With PBEsol's gap widened by 1.18 eV, and without spin–orbit coupling, the electronic permittivity is 6.3 and the static one 9.7 as a mean over directions. The difference between their inverses, 0.056, and the polar phonons' energy set how strongly those of long wavelength scatter. The highest phonon has 43 meV. At shorter wavelengths the scattering keeps more of PBEsol's own screening.", "With a third as many wavevectors for the carriers, the mobility changes by under 2%."], "on_the_method": {"known_error": "It leaves out defects, dopants, polarons and two-phonon scattering, and our tests, in which ten mobilities came out 0.7 to 3.2 times those measured, had no run that failed a check, as this one did."}}, "run_times": {"this_property": ["ABINIT, PBEsol search for band valleys with its ground state (8 atoms, bands with spin–orbit coupling): 20 min on 32 vCPUs (AMD EPYC).", "ABINIT, PBEsol DFPT electron–phonon coupling with its ground state and iterative Boltzmann mobilities (8 atoms, 3×3×3 q-mesh, k-meshes up to 24×24×24 near the band edge, bands with spin–orbit coupling): 2.4 h on 60 vCPUs (AMD EPYC)."]}}